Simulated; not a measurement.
{"formula": "Ba2AcPaN4", "space_group": "P2/m", "property": "relaxed structure and formation energy", "method": {"name": "r²SCAN", "program": "dft", "known_error": "On compounds of Pa to Cm in our tests, with or without rVV10, it missed over 50 measured formation enthalpies by 0.07 to 0.08 eV per atom and 147 volumes by 2.2% on average."}, "notes": ["A learned potential took the relaxation's first steps, and DFT finished it. No distortion of lower symmetry was looked for, except any that an order of spins or orbitals brings, so the crystal may be unstable against one.", "The values with spin–orbit coupling rest on a further run, with no atom moved. All the others leave it out. With Pa to Cm we haven't tested the coupling's effect on the formation energy against measurement, and it can differ much between functionals and between programs.", "The hull is built from a list of measured and predicted phases of these elements, in the same method. Most of those were relaxed by a learned potential and then loosely by DFT, which in a few left the potential's cell as it was.", "In our tests the cohesive energies of Th to Cm missed by up to 1 eV per atom.", "A label such as Ba1 counts that element's sites, in the structure's order.", "The formation energy is relative to bcc Ba, fcc Ac, tetragonal Pa and N₂ molecules.", "Our list of phases has no other structure of this formula, so none was compared.", "Few compounds of Pa have been made, so a missing competing phase is likelier than usual.", "Actinium and protactinium have no stable isotopes, so this crystal is radioactive."], "caution": "Some of these results are doubtful; see the notes after them.", "values": {"formation_energy_eV_per_atom": -1.266, "energy_above_hull_meV_per_atom": 28, "cohesive_energy_eV_per_atom": 5.41, "band_gap_eV": 0.0, "states_at_fermi_level_per_eV_per_atom": 0.06, "unenhanced_sommerfeld_coefficient_mJ_per_K2_per_mol_of_atoms": 0.13, "density_g_per_cm3": 8.16, "volume_Å3_per_atom": 20.07, "magnetic_order": "none", "formation_energy_with_spin_orbit_eV_per_atom": -1.278, "band_gap_with_spin_orbit_eV": 0.0, "states_at_fermi_level_with_spin_orbit_per_eV_per_atom": 0.07, "dimensions_of_bonding": 3, "is_polar": false, "nearest_neighbours_Å": {"Pa–N": 2.23, "Ac–N": 2.66, "Ba–N": 2.84}, "neighbours": {"Ba1": "6 N (4 at 2.94 and 2 at 3.29 Å) [BaN₆ octahedron, uneven bonds, angles 80 to 100°]", "Ba2": "6 N (4 at 2.84 and 2 at 2.87 Å) [BaN₆ octahedron, angles 73 to 107°]", "Ac": "6 N (4 at 2.66 and 2 at 2.68 Å), 2 Ac at 3.79 Å and 4 Pa at 3.81 Å [AcN₆ octahedron, angles 75 to 105°]", "Pa": "6 N (2 at 2.23 and 4 at 2.48 Å), 2 Pa at 3.79 Å and 4 Ac at 3.81 Å [PaN₆ octahedron, uneven bonds, angles 80 to 100°]", "N1": "1 Pa at 2.23 Å, 2 Ac at 2.66 Å and 3 Ba (2 at 2.84 and 1 at 3.29 Å)", "N2": "2 Pa at 2.48 Å, 1 Ac at 2.68 Å and 3 Ba (1 at 2.87 and 2 at 2.94 Å)"}, "shortest_distances_of_other_pairs_Å": {"Ba–Ba": 3.79, "Ba–Ac": 3.84, "Ba–Pa": 3.84}, "lowest_mixture_of_other_formulas": [{"formula": "Ba2PaN3", "space_group": "Imm2", "share_of_atoms": 0.75, "formation_energy_eV_per_atom": -1.294, "structure_is_by_analogy": true}, {"formula": "AcN", "space_group": "P6_3mc", "share_of_atoms": 0.25, "formation_energy_eV_per_atom": -1.291, "structure_is_from": "the Materials Project"}], "energy_above_that_mixture_meV_per_atom": 28}, "structure": {"cell": {"a": 6.609, "b": 3.792, "c": 6.828, "beta": 110.24}, "sites": [["Ba", "1a", 0, 0, 0], ["Ba", "1e", 0.5, 0.5, 0], ["Ac", "1f", 0, 0.5, 0.5], ["Pa", "1g", 0.5, 0, 0.5], ["N", "2m", 0.2832, 0, 0.6882], ["N", "2n", 0.2837, 0.5, 0.2994]], "relaxed_in": "r²SCAN", "before_relaxation": {"source": "a calculated one from the Alexandria database", "space_group": "P2/m", "cell": {"a": 6.634, "b": 3.816, "c": 6.846, "beta": 109.83}, "sites": [["Ba", "1a", 0, 0, 0], ["Ba", "1e", 0.5, 0.5, 0], ["Ac", "1f", 0, 0.5, 0.5], ["Pa", "1g", 0.5, 0, 0.5], ["N", "2m", 0.2808, 0, 0.6874], ["N", "2n", 0.2865, 0.5, 0.303]]}}, "notes_on_the_results": {"notes": ["The states at the Fermi level are averaged over about 0.1 eV. Its bands overlap so little that this average may be what gives it most of them, so they and the Sommerfeld coefficient are only rough.", "Through its 6 N, Ba1 shares edges with 6 Ba, 4 Ac and 2 Pa, and corners with 6 Pa. Through its 6 N, Ba2 shares edges with 6 Ba, 2 Ac and 4 Pa, and corners with 6 Ac. Through its 6 N, Ac shares edges with 6 Ba, 2 Ac and 4 Pa, and corners with 6 Ba. Through its 6 N, Pa shares edges with 6 Ba, 4 Ac and 2 Pa, and corners with 6 Ba.", "No moments survive from a start with parallel spins.", "It has no gap, as the valence and conduction bands overlap, by at least 0.19 eV. DFT can miss strong correlation in the 5f bands of protactinium, so the real states at the Fermi level may be quite different.", "With spin–orbit coupling it has no gap, as the valence and conduction bands overlap by at least 0.10 eV. Without it there is none, as they overlap by at least 0.19 eV. The two overlaps come from different k-points, so a change in them needn't all be the coupling's.", "Its bands, in r²SCAN, touch or overlap only slightly, and that functional can close a real gap."]}, "run_times": {"relaxation_and_ground_state": ["The learned potential PET-MAD, first guess at the structure, which DFT may not use (8 atoms): 8 s on 4 vCPUs (AMD EPYC).", "r²SCAN single point, 3 runs (8 atoms): from 24 s (200 k-points, light settings) to 82 s (200 k-points, spin-polarised, light settings) on 4 vCPUs (Intel Xeon), summing to 2.3 min.", "r²SCAN single point (8 atoms, 560 k-points): 46 s on 16 vCPUs (Intel Xeon).", "r²SCAN relaxation (8 atoms, 240 k-points, 8 steps): 56 s on 16 vCPUs (Intel Xeon).", "r²SCAN single point with band energies, 2 runs (8 atoms, 280 k-points): 16 s (bands at 384 k-points) and 80 s (bands at 1,364 k-points) on 16 vCPUs (Intel Xeon).", "r²SCAN single point with band energies, 2 runs (8 atoms, 280 k-points): 55 s (bands at 11 k-points) and 56 s (bands at 29 k-points) on 4 vCPUs (Intel Xeon).", "r²SCAN single point with density of states (8 atoms, 128 k-points, 1,024-point k-mesh for the density of states): 11 s on 16 vCPUs (AMD EPYC).", "r²SCAN+SOC single point with density of states (8 atoms, 128 k-points, 1,024-point k-mesh for the density of states): 89 s on 16 vCPUs (Intel Xeon).", "r²SCAN+SOC single point with band energies (8 atoms, 128 k-points, bands at 13 k-points): 69 s on 16 vCPUs (Intel Xeon).", "Together these used 1.9 vCPU-hours."]}}